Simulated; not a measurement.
{"formula": "Mn4CrO8", "space_group": "C2/m", "property": "relaxed structure and formation energy", "method": {"name": "r²SCAN+U (U = 1.7 eV on Mn and 1 eV on Cr)", "program": "dft", "known_error": "On oxides and halides with a U in our tests, it missed measured formation enthalpies by 0.03 eV per atom and volumes by 1% on average. Its competing phases and elements may have used any of our builds. Put on one zero, their energies agreed within 0.13 meV per atom in nine of ten, but about one magnetic run in fifty ended in another state."}, "notes": ["A learned potential took the relaxation's first steps, and DFT finished it. No distortion of lower symmetry was looked for, except any that an order of spins or orbitals brings, so the crystal may be unstable against one.", "The hull is built from a list of measured and predicted phases of these elements, in the same method. Most of those were relaxed by a learned potential and then loosely by DFT, which in a few left the potential's cell as it was.", "The energies of the metals with a U, and of O₂, F₂ and Cl₂, each have a shift that is fitted to measured formation enthalpies.", "A label such as Mn1 counts that element's sites, in the structure's order.", "The formation energy is relative to Mn's fitted energy, Cr's fitted energy and O₂'s fitted energy.", "Our list of phases has no other structure of this formula, so none was compared.", "The relaxed crystal is itself among the listed phases, one from the Materials Project.", "Its gap is called direct or indirect in the zone of the magnetic cell, which is twice as large as the crystal's primitive cell and folds its bands.", "In our tests on oxides, the gap in r²SCAN with a U missed measured ones by 0.5 eV on average, and was about as often too wide as too narrow.", "r²SCAN+U can choose the wrong magnetic order, or give one to a crystal that really has none."], "caution": "Some of these results are doubtful; see the notes after them.", "values": {"formation_energy_eV_per_atom": -1.983, "energy_above_hull_meV_per_atom": 78, "band_gap_eV": 1.05, "gap_is_direct": false, "least_direct_gap_eV": 1.33, "density_g_per_cm3": 4.46, "volume_Å3_per_atom": 11.45, "magnetic_order": "antiferromagnetic", "kind_of_order_is_decided_in_this_method": true, "net_moment_μB_per_formula_unit": 0.0, "dimensions_of_bonding": 3, "is_polar": false, "nearest_neighbours_Å": {"Mn–O": 1.91, "Cr–O": 1.98}, "neighbours": {"Mn1": "6 O (4 at 1.96 and 2 at 2.23 Å) [MnO₆ octahedron, uneven bonds, angles 80 to 100°]", "Mn2": "6 O (2 at 2.13 and 4 at 2.22 Å) [MnO₆ octahedron, angles 77 to 103°]", "Mn3": "6 O (4 at 1.91 and 2 at 1.92 Å) [MnO₆ octahedron, angles 83 to 97°]", "Cr": "6 O (4 at 1.98 and 2 at 2.00 Å) [CrO₆ octahedron, angles 80 to 100°]", "O1": "4 Mn (2 at 1.91, 1 at 2.13 and 1 at 2.23 Å)", "O2": "2 Mn at 1.91 Å and 1 Cr at 2.00 Å", "O3": "3 Mn (1 at 1.92, 1 at 1.96 and 1 at 2.22 Å) and 1 Cr at 1.98 Å"}, "shortest_distances_of_other_pairs_Å": {"Mn–Mn": 2.86, "Mn–Cr": 2.86}, "lowest_mixture_of_other_formulas": [{"formula": "Mn3CrO6", "space_group": "Ia-3", "share_of_atoms": 0.769, "formation_energy_eV_per_atom": -2.129, "structure_is_from": "our own calculations"}, {"formula": "MnO2", "space_group": "P4_2/mnm", "share_of_atoms": 0.231, "formation_energy_eV_per_atom": -1.836, "structure_is_from": "the Materials Project"}], "energy_above_that_mixture_meV_per_atom": 78}, "structure": {"cell": {"a": 10.296, "b": 5.716, "c": 6.033, "beta": 123.02}, "sites": [["Mn", "2a", 0, 0, 0], ["Mn", "2d", 0, 0.5, 0.5], ["Mn", "4e", 0.25, 0.25, 0], ["Cr", "2b", 0, 0.5, 0], ["O", "4i", 0.2573, 0, 0.2159], ["O", "4i", 0.2691, 0, 0.8101], ["O", "8j", 0.0279, 0.2484, 0.8044]], "relaxed_in": "r²SCAN+U (U = 1.7 eV on Mn and 1 eV on Cr)", "before_relaxation": {"source": "a calculated one from the Materials Project", "space_group": "C2/m", "cell": {"a": 10.481, "b": 5.835, "c": 6.166, "beta": 123.56}, "sites": [["Mn", "2a", 0, 0, 0], ["Mn", "2d", 0, 0.5, 0.5], ["Mn", "4e", 0.25, 0.25, 0], ["Cr", "2b", 0, 0.5, 0], ["O", "4i", 0.2568, 0, 0.214], ["O", "4i", 0.2676, 0, 0.8092], ["O", "8j", 0.0275, 0.2507, 0.8051]]}}, "notes_on_the_results": {"notes": ["Through their 6 O, Mn1 and Mn2 each share edges with 4 Mn and 2 Cr, and corners with 6 Mn (Mn–O–Mn 165 to 167°). Through its 6 O, Mn3 shares edges with 6 Mn and 2 Cr. Through its 6 O, Cr shares edges with 8 Mn.", "In rougher runs, whose k-points may differ, another magnetic order lies only 2.0 meV per Mn or Cr atom above the one that is given, and has a gap in r²SCAN+U that is about 0.7 eV narrower.", "In its magnetic order, a distortion shifts atoms by up to 0.03 Å, which is averaged out in the structure that is given. Before that averaging, Mn1 has 6 O at 1.96 to 2.25 Å.", "Occupations of the d shells' natural orbitals, out of 1 for each spin, with U = 1 eV on Cr and 1.7 eV on Mn: Mn1, majority 0.99 × 3, 0.98, 0.53 and minority 0.21, 0.14, 0.08, 0.05 × 2; Mn2, majority 1.00, 0.99 × 2, 0.96 × 2 and minority 0.11, 0.08, 0.03 × 2, 0.02; Mn3, majority 0.99 × 3, 0.51, 0.50 and minority 0.34, 0.31, 0.12, 0.11 × 2; Cr, majority 0.98, 0.97 × 2, 0.32 × 2 and minority 0.25 × 2, 0.11, 0.09 × 2.", "The electrons with a U may settle in several states, and this is the lowest that a search found in this cell."]}, "run_times": {"relaxation_and_ground_state": ["The learned potential PET-OMat, first guess at the structure, which DFT may not use (13 atoms): 8 s on 4 vCPUs (Intel Xeon).", "r²SCAN+U single point, 23 runs (spin-polarised): from 16 s (13 atoms, 5×5×5 k-mesh, light settings) to 28 s (13 atoms, 4×4×4 k-mesh) on 4 vCPUs (AMD EPYC), summing to 8.2 min.", "r²SCAN+U single point, 24 runs (spin-polarised): from 9 s (13 atoms, 5×5×5 k-mesh, light settings) to 56 s (26 atoms, 288 k-points) on 16 vCPUs (AMD EPYC), summing to 8.2 min.", "r²SCAN+U search for the lowest filling of the orbitals, 3 runs (spin-polarised, light settings): from 23 s (26 atoms, 8 k-points) to 44 s (13 atoms, 16 k-points) on 4 vCPUs (AMD EPYC), summing to 91 s.", "r²SCAN+U relaxation, 5 runs (spin-polarised): from 21 s (13 atoms, 5×5×5 k-mesh, 8 steps) to 58 s (13 atoms, 288 k-points, 8 steps) on 16 vCPUs (AMD EPYC), summing to 3.0 min.", "r²SCAN+U single point with band energies, 2 runs (26 atoms, 288 k-points, spin-polarised): 71 s (bands at 40 k-points) and 95 s (bands at 96 k-points) on 16 vCPUs (AMD EPYC).", "Together these used 4.4 vCPU-hours."]}}